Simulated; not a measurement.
{"formula": "Sc5CoRu4", "space_group": "P4/mmm", "property": "relaxed structure and formation energy", "method": {"name": "r²SCAN", "program": "dft", "known_error": "On magnetic metals in our tests, it missed measured formation enthalpies by 0.08 eV per atom and volumes by 2% on average. Its competing phases and elements may have used any of our builds. Put on one zero, their energies agreed within 0.13 meV per atom in nine of ten, but about one magnetic run in fifty ended in another state."}, "notes": ["A learned potential took the relaxation's first steps, and DFT finished it. No distortion of lower symmetry was looked for, except any that an order of spins or orbitals brings, so the crystal may be unstable against one.", "The hull is built from a list of measured and predicted phases of these elements, in the same method. Most of those were relaxed by a learned potential and then loosely by DFT, which in a few left the potential's cell as it was.", "In our tests the cohesive energies of 22 transition metals missed by 0.4 eV per atom on average, and a compound carries its elements' errors in proportion.", "The states at the Fermi level are averaged over about 0.1 eV.", "A label such as Sc1 counts that element's sites, in the structure's order.", "The formation energy is relative to hcp Sc (ferromagnetic in r²SCAN, unlike the real metal; the moments lower that metal by about 40 meV per Sc atom), ferromagnetic fcc Co (lower in r²SCAN than its usual form) and hcp Ru.", "Our list of phases has no other structure of this formula, so none was compared.", "r²SCAN puts the magnetic metals Cr, Fe and Co too low in energy beside many of their compounds, so one that has been made can seem unstable, most of all where that element is among its competing phases. In our tests, the formation energies of CoSb, Co₂P, Zr₂Co, HfCo₂, FeGe, FeSi and Cr₃Si lay about 0.1 to 0.2 eV per atom above measured ones, but those of Pt's alloys with Cr or Fe (CrPt₃, FePt, FePt₃ and Fe₃Pt) lay about as far below.", "r²SCAN can give a metal moments that are too large, or that the real one lacks, and can choose the wrong order."], "values": {"formation_energy_eV_per_atom": -0.513, "energy_above_hull_meV_per_atom": 7, "cohesive_energy_eV_per_atom": 5.52, "band_gap_eV": 0.0, "states_at_fermi_level_per_eV_per_atom": 0.62, "unenhanced_sommerfeld_coefficient_mJ_per_K2_per_mol_of_atoms": 1.45, "density_g_per_cm3": 7.08, "volume_Å3_per_atom": 16.15, "magnetic_order": "ferromagnetic", "kind_of_order_is_decided_in_this_method": true, "net_moment_μB_per_formula_unit": 0.43, "dimensions_of_bonding": 3, "is_polar": false, "nearest_neighbours_Å": {"Sc–Co": 2.74, "Sc–Ru": 2.74}, "neighbours": {"Sc1": "8 Ru at 2.77 Å and 6 Sc at 3.19 Å", "Sc2": "8 Ru (4 at 2.76 and 4 at 2.78 Å) and 6 Sc (1 at 3.17 and 5 at 3.19 Å)", "Sc3": "4 Ru at 2.74 Å, 4 Co at 2.74 Å and 6 Sc (1 at 3.12, 1 at 3.17 and 4 at 3.19 Å)", "Co": "8 Sc at 2.74 Å, 2 Ru at 3.11 Å and 4 Co at 3.19 Å", "Ru1": "8 Sc (4 at 2.76 and 4 at 2.77 Å) and 6 Ru (4 at 3.19, 1 at 3.20 and 1 at 3.21 Å)", "Ru2": "8 Sc (4 at 2.74 and 4 at 2.78 Å), 1 Co at 3.11 Å and 5 Ru (4 at 3.19 and 1 at 3.21 Å)"}, "lowest_mixture_of_other_formulas": [{"formula": "Sc5Ru4", "space_group": "I4/mmm", "share_of_atoms": 0.45, "formation_energy_eV_per_atom": -0.565, "structure_is_from": "our own calculations"}, {"formula": "ScRu", "space_group": "Pm-3m", "share_of_atoms": 0.4, "formation_energy_eV_per_atom": -0.559, "structure_is_from": "the Materials Project"}, {"formula": "ScCo2", "space_group": "Fd-3m", "share_of_atoms": 0.15, "formation_energy_eV_per_atom": -0.275, "structure_is_from": "the Materials Project"}], "energy_above_that_mixture_meV_per_atom": 7}, "structure": {"cell": {"a": 3.192, "c": 15.848}, "sites": [["Sc", "1a", 0, 0, 0], ["Sc", "2g", 0, 0, 0.2013], ["Sc", "2g", 0, 0, 0.4017], ["Co", "1d", 0.5, 0.5, 0.5], ["Ru", "2h", 0.5, 0.5, 0.101], ["Ru", "2h", 0.5, 0.5, 0.3037]], "relaxed_in": "r²SCAN", "before_relaxation": {"source": "a calculated one from the Alexandria database", "space_group": "P4/mmm", "cell": {"a": 3.2, "c": 15.915}, "sites": [["Sc", "1a", 0, 0, 0], ["Sc", "2g", 0, 0, 0.2022], ["Sc", "2g", 0, 0, 0.4021], ["Co", "1d", 0.5, 0.5, 0.5], ["Ru", "2h", 0.5, 0.5, 0.101], ["Ru", "2h", 0.5, 0.5, 0.3043]]}}, "notes_on_the_results": {"notes": ["The relaxed crystal is itself among the listed phases, one from Alexandria."]}, "run_times": {"relaxation_and_ground_state": ["The learned potential PET-OMat, first guess at the structure, which DFT may not use (10 atoms): 10 s on 4 vCPUs (AMD EPYC).", "r²SCAN single point, 5 runs (10 atoms): from 12 s (50 k-points, spin-polarised) to 38 s (512 k-points, spin-polarised) on 4 vCPUs (AMD EPYC), summing to 1.8 min.", "r²SCAN single point, 8 runs (spin-polarised): from 15 s (20 atoms, 144 k-points, light settings) to 64 s (40 atoms, 108 k-points, light settings) on 16 vCPUs (AMD EPYC), summing to 3.9 min.", "r²SCAN relaxation, 3 runs (spin-polarised): from 17 s (10 atoms, 288 k-points, 5 steps) to 56 s (20 atoms, 256 k-points, 4 steps) on 16 vCPUs (AMD EPYC), summing to 96 s.", "r²SCAN single point with band energies (10 atoms, 512 k-points, bands at 162 k-points, spin-polarised): 25 s on 16 vCPUs (AMD EPYC).", "Together these used 1.7 vCPU-hours."]}}